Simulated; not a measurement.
{"formula": "Mn2Ni9Ga", "space_group": "P4/mmm", "property": "plasma frequency and Fermi velocity", "method": {"name": "r²SCAN", "program": "The DFT code and BoltzTraP2 26.3.1", "known_error": "In our tests on 28 metals, its plasma frequencies missed the measured ones by 13% in the median and were mostly too high, most of all in the magnets Fe and FeSn, at 1.7 and 2.6 times the measured."}, "notes": ["BoltzTraP2 interpolated the bands from 6318 irreducible k-points. The sums over the Fermi surface are at 300 K, without spin–orbit coupling. The plasma frequency is Drude's, unscreened. All electrons are taken to have one mean free path λ, which isn't calculated. Correlations that make electrons heavier are left out.", "These are the figures of the magnetic order that is given, and can change much with that order.", "The remaining notes are on the crystal's structure and ground state.", "r²SCAN can give a metal moments that are too large, or that the real one lacks, and can choose the wrong order."], "values": {"plasma_frequency_eV": 4.92, "rms_fermi_velocity_1e5_m_per_s": 4.49, "resistivity_times_mean_free_path_1e-16_ohm_m2": 10.6, "lowest_plasma_frequency_eV": 4.78, "highest_plasma_frequency_eV": 4.99, "resistivity_times_mean_free_path_along_best_axis_1e-16_ohm_m2": 9.91, "resistivity_times_mean_free_path_along_worst_axis_1e-16_ohm_m2": 12.1, "spin_polarisation_of_current_percent": 59}, "structure": {"cell": {"a": 3.553, "c": 10.573}, "sites": [["Mn", "2g", 0, 0, 0.3326], ["Ni", "1c", 0.5, 0.5, 0], ["Ni", "2e", 0, 0.5, 0.5], ["Ni", "2h", 0.5, 0.5, 0.332], ["Ni", "4i", 0, 0.5, 0.1656], ["Ga", "1a", 0, 0, 0]], "relaxed_in": "r²SCAN", "starting_structure": "a calculated one from the Alexandria database"}, "ground_state": {"method": "r²SCAN", "program": "dft", "energy_above_hull_meV_per_atom": 3, "magnetic_order": "ferromagnetic"}, "notes_on_the_results": {"notes": ["The plasma frequency is 4.99 eV in the ab plane and 4.78 along c, with a root mean square of 4.92.", "The resistivity times λ is 9.91 × 10⁻¹⁶ Ω m² in the ab plane and 12.1 along c, with a harmonic mean of 10.6.", "The mean plasma frequency is 4.39 eV for the majority spin and 2.23 eV for the minority spin, which add in squares. In these sums the two spins have 0.19 and 0.32 states per eV and atom, with root-mean-square velocities of 6.56 and 2.57 × 10⁵ m/s. With one relaxation time, the current's spin polarisation is 59%, in favour of the majority spin."]}, "run_times": {"this_property": ["r²SCAN single point with band energies, 38 runs (12 atoms, 726 k-points, spin-polarised): from 20 s (bands at 60 k-points) to 49 s (bands at 320 k-points) on 16 vCPUs (AMD EPYC), summing to 19 min.", "BoltzTraP2, band interpolation and Boltzmann transport, 5 runs (12 atoms, 22 bands): from 18 s (164 irreducible k-points) to 67 s (2,356 irreducible k-points) on 4 vCPUs (AMD EPYC), summing to 2.9 min.", "BoltzTraP2, band interpolation and Boltzmann transport (12 atoms, 22 bands, 6,318 irreducible k-points): 4.0 min on 32 vCPUs (AMD EPYC).", "Together these used 7.3 vCPU-hours."]}}